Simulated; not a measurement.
{"formula": "Cu2Au4Zn", "space_group": "I4/mmm", "property": "plasma frequency and Fermi velocity", "method": {"name": "r²SCAN", "program": "The DFT code and BoltzTraP2 26.3.1", "known_error": "In our tests on 28 metals, its plasma frequencies missed the measured ones by 13% in the median and were mostly too high, most of all in the magnets Fe and FeSn, at 1.7 and 2.6 times the measured."}, "notes": ["BoltzTraP2 interpolated the bands from 8125 irreducible k-points. The sums over the Fermi surface are at 300 K, without spin–orbit coupling. The plasma frequency is Drude's, unscreened. All electrons are taken to have one mean free path λ, which isn't calculated. Correlations that make electrons heavier are left out."], "structure": {"cell": {"a": 6.415, "c": 5.553}, "sites": [["Cu", "4c", 0, 0.5, 0], ["Au", "8f", 0.25, 0.25, 0.25], ["Zn", "2a", 0, 0, 0]], "relaxed_in": "r²SCAN", "starting_structure": "a calculated one from the Alexandria database"}, "values": {"plasma_frequency_eV": 6.51, "rms_fermi_velocity_1e5_m_per_s": 10.2, "resistivity_times_mean_free_path_1e-16_ohm_m2": 12.9, "lowest_plasma_frequency_eV": 5.82, "highest_plasma_frequency_eV": 6.83, "resistivity_times_mean_free_path_along_best_axis_1e-16_ohm_m2": 11.9, "resistivity_times_mean_free_path_along_worst_axis_1e-16_ohm_m2": 15.7}, "ground_state": {"method": "r²SCAN", "program": "dft", "energy_above_hull_meV_per_atom": 38, "magnetic_order": "none"}, "notes_on_the_results": {"notes": ["The plasma frequency is 6.83 eV in the ab plane and 5.82 along c, with a root mean square of 6.51. On their own k-mesh, these sums have 0.26 states per eV and atom at the Fermi level.", "The resistivity times λ is 11.9 × 10⁻¹⁶ Ω m² in the ab plane and 15.7 along c, with a harmonic mean of 12.9."]}, "run_times": {"this_property": ["r²SCAN single point with band energies, 2 runs (7 atoms, 360 k-points): 13 s (bands at 75 k-points) and 20 s (bands at 180 k-points) on 4 vCPUs (AMD EPYC).", "r²SCAN single point with band energies, 17 runs (7 atoms, 360 k-points): from 9 s (bands at 320 k-points) to 24 s (bands at 948 k-points) on 16 vCPUs (AMD EPYC), summing to 4.8 min.", "BoltzTraP2, band interpolation and Boltzmann transport, 5 runs (7 atoms): from 10 s (5 bands, 180 irreducible k-points) to 62 s (5 bands, 2,844 irreducible k-points) on 4 vCPUs (AMD EPYC), summing to 1.9 min.", "BoltzTraP2, band interpolation and Boltzmann transport (7 atoms, 5 bands, 8,125 irreducible k-points): 5.4 min on 32 vCPUs (AMD EPYC).", "Together these used 4.3 vCPU-hours."]}}